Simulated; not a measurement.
{"formula": "Sc3IrGa2AlGe2", "space_group": "Amm2", "property": "electric field gradients and quadrupole couplings", "method": {"name": "r²SCAN", "program": "dft", "known_error": "These runs use's own PAW data, which differ from the ground state's."}, "notes": ["The gradients are for atoms at rest. Vzz is the tensor's principal value of largest size. A coupling is the size of eQVzz/h, for the isotope's tabulated quadrupole moment Q (Stone, IAEA, INDC(NDS)-0833, 2021). A site's number counts its element's sites in the structure's order.", "Spin–orbit coupling is left out, which can move the gradients at and beside Ir. In our tests it moved some heavy elements' by next to nothing, and Bi's in Bi₂Se₃ by over half."], "caution": "Some of these results are doubtful; see the notes after them.", "values": {"sites": {"Sc1": {"Vzz_1e21_V_per_m2": -1.45, "asymmetry": 0.95, "isotope": "45Sc", "quadrupole_coupling_size_MHz": 7.73, "highest_NQR_line_MHz": 1.49}, "Sc2": {"Vzz_1e21_V_per_m2": 1.57, "asymmetry": 0.88, "isotope": "45Sc", "quadrupole_coupling_size_MHz": 8.37, "highest_NQR_line_MHz": 1.64}, "Ir": {"Vzz_1e21_V_per_m2": -5.84, "asymmetry": 0.13, "Vzz_axis": "along c (towards a neighbouring Sc)", "isotope": "191Ir", "quadrupole_coupling_size_MHz": 115, "highest_NQR_line_MHz": 57.7}, "Ga": {"Vzz_1e21_V_per_m2": -8.6, "asymmetry": 0.52, "isotope": "69Ga", "quadrupole_coupling_size_MHz": 35.6, "highest_NQR_line_MHz": 18.6}, "Al": {"Vzz_1e21_V_per_m2": -3.41, "asymmetry": 0.44, "isotope": "27Al", "quadrupole_coupling_size_MHz": 12.1, "highest_NQR_line_MHz": 3.5}, "Ge": {"Vzz_1e21_V_per_m2": -7.18, "asymmetry": 0.49, "isotope": "73Ge", "quadrupole_coupling_size_MHz": 34.0, "highest_NQR_line_MHz": 5.56}}}, "structure": {"cell": {"a": 4.062, "b": 11.586, "c": 6.636}, "sites": [["Sc", "2a", 0, 0, 0], ["Sc", "4d", 0, 0.207, 0.3826], ["Ir", "2a", 0, 0, 0.5838], ["Ga", "4e", 0.5, 0.1212, 0.7063], ["Al", "2b", 0.5, 0, 0.355], ["Ge", "4e", 0.5, 0.1648, 0.0896]], "relaxed_in": "r²SCAN", "starting_structure": "a calculated one from the Open Quantum Materials Database"}, "ground_state": {"method": "r²SCAN", "program": "dft", "energy_above_hull_meV_per_atom": 0, "magnetic_order": "none"}, "notes_on_the_results": {"notes": ["By Löwdin's projections in the DFT code, Ir's d orbitals hold 8.11 electrons, and dxy + dx²−y² − (dxz + dyz)/2 − dz² is −0.10, with z along the axis of Vzz. These counts move charge from anions to cations, so they compare only between sites with like neighbours, and to about 0.03 electron. A positive imbalance makes Vzz more positive, but uneven p orbitals, which aren't counted, often outweigh it.", "The gradient at Ir is less sure than the known error says.", "At Sc1, Sc2, Ga, Al and Ge, a coarser mesh of k-points may change the gradient by up to a quarter, or by 0.04 × 10²¹ V/m² where it is small.", "Where the asymmetry is near 1, Vzz's sign and axis say little."]}, "run_times": {"this_property": ["r²SCAN single point with electric field gradients (9 atoms, 2,640 k-points): 78 s on 4 vCPUs (Intel Xeon).", "r²SCAN single point with electric field gradients on a coarser k-mesh as a check (9 atoms, 1,152 k-points): 59 s on 4 vCPUs (Intel Xeon).", "r²SCAN single point (9 atoms, 540 k-points): 45 s on 4 vCPUs (AMD EPYC).", "Together these used 12 vCPU-minutes."]}}